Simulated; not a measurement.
{"formula": "Ba3Al2Ge2", "space_group": "C2/m", "property": "optical response and colour of a metal", "method": {"name": "r²SCAN", "program": "dft", "known_error": "In our tests on 21 metals, its reflectance near 633 nm missed the measured one by 4 percentage points in the median, but by 19 to 28 in copper, TiN and AuAl₂, and in an earlier test by 38 in VN."}, "notes": ["The spectrum is that of independent particles, without local fields or spin–orbit coupling. The free electrons' damping isn't calculated, but taken as 0.1 eV. The transitions between bands are smeared by 0.1 eV, and their lifetimes, which would smooth peaks and dips, are left out.", "A reflectance is a flat surface's at normal incidence, and the colour is that of its mirror reflection in daylight. They and ε are means over polarisations. The film is free-standing and has that mean ε, and the sunlight is AM1.5G. The sphere is far smaller than the wavelength, and a value for a range is a mean over photon energy. The dip is the lowest clear local minimum from 390 to 750 nm, and its place is only rough.", "The lowest plasmon is taken as the first energy at which ε₁ rises through zero with an ε₂ under 2, or under 5 if that zero is sharp. The strongest peak of energy loss can lie far higher. Over 8 eV ε₁ often grazes zero, so the plasmon can be many eV wide, and another zero could have counted. Its energy hasn't been tested against measurement."], "caution": "The crystal's structure or ground state is in some doubt; see the notes after the results.", "structure": {"cell": {"a": 12.638, "b": 4.822, "c": 8.188, "beta": 115.03}, "sites": [["Ba", "2a", 0, 0, 0], ["Ba", "4i", 0.1734, 0, 0.602], ["Al", "4i", 0.2991, 0, 0.0737], ["Ge", "4i", 0.4986, 0, 0.6625]], "relaxed_in": "r²SCAN", "starting_structure": "a calculated one from the Alexandria database"}, "values": {"unscreened_plasma_energy_of_free_electrons_eV": 2.17, "least_unscreened_plasma_energy_over_polarisations_eV": 1.49, "polarisation_of_plasmon_and_onset": "in the direction in which the crystal conducts best", "lowest_plasmon_eV": 10.52, "interband_onset_eV": null, "reflectance_percent": {"450 nm": 43, "550 nm": 40, "633 nm": 40, "650 nm": 39}, "permittivity_at_633_nm": {"ε1": 7.9, "ε2": 12}, "dip_in_reflectance": {"wavelength_nm": 700, "reflectance_percent": 37}, "interband_ε2": {"0.5 eV": 17, "0.75 eV": 19, "1 eV": 13, "1.25 eV": 12, "1.5 eV": 12, "2 eV": 12, "3 eV": 14, "5 eV": 5.3}, "colour_CIELAB": {"L*": 70, "a*": -1, "b*": -3, "C*": 3}, "sunlight_absorbed_by_an_opaque_piece_percent": 58, "daylight_through_a_10_nm_film_percent": 33, "width_of_hyperbolic_range_eV": 0.0, "absorption_of_a_small_sphere_in_water_um2_per_um3": {"400 to 700 nm": 13, "700 to 1350 nm": 6.4}, "mean_interband_ε2_from_800_to_2500_nm": 14}, "ground_state": {"method": "r²SCAN", "program": "dft", "energy_above_hull_meV_per_atom": 96, "magnetic_order": "none"}, "notes_on_the_results": {"notes": ["The free electrons' plasma energy is 2.17 eV (2.5 at 40° from c, 2.4 along b and 1.5 at 15° from a). The plasmon is given for light polarised in the direction in which the crystal conducts best. That polarisation's ε₁ first rises through zero at 0.45 eV, but with an ε₂ of 27 that is too damped to count as a plasmon. The lowest zero that is sharp, or has little loss, is the plasmon at 10.52 eV.", "Up to 8 eV, the mean ε₂ of the transitions between bands has a local peak of 14 at 2.5 eV. For light polarised in the direction in which the crystal conducts best, the ε₂ of the transitions between bands is already over 1 at 0.3 eV, the lowest energy that is looked at, so no onset is given. A clear window, in which it stays under 1 just above the plasmon, is looked for only where the plasmon lies under 5 eV.", "At 633 nm, depending on the polarisation, the reflectance runs from 35 to 43%, a contrast of 8 points.", "The absorption of a small sphere of it in water has no strong, clear peak between 0.5 and 5 eV, but rises to 96 μm² per μm³ by 5 eV. The sphere's plasmon needs ε₁ near −3.5 and a small ε₂.", "From 3.09 eV to 3.82 eV, ε₁ is negative for one polarisation and positive for another, and that is the widest of several such stretches. But to count as hyperbolic it has to be larger in size than ε₂ in both, and no such range is 0.05 eV wide. Within that stretch it comes nearest at 3.34 eV, where ε is −3.5 + 15i at 40° from c and 3.2 + 14i at 15° from a.", "The remaining notes are on the crystal's structure and ground state.", "The crystal lies 96 meV per atom above another structure of this formula, one from the Materials Project in space group Immm."]}, "run_times": {"this_property": ["r²SCAN single point with independent-particle optics (7 atoms, 288 k-points, 109 bands, k·p interpolation between the k-points): 2.4 min on 4 vCPUs (Intel Xeon)."]}}